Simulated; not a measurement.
{"formula": "SbSeS5", "space_group": "P1", "property": "Seebeck coefficient against doping and temperature", "of": {"carriers": "holes"}, "method": {"name": "Boltzmann equation at a constant relaxation time, on HSE06's bands with spin–orbit coupling, as our own script fitted them to its levels and r²SCAN's", "program": "The DFT code and BoltzTraP2 26.3.1", "known_error": "In our only tests with gaps over 1 eV in r²SCAN, on three oxides and TiCoSb, whose gaps reach 2.2 eV, it fell short of all 14 measured coefficients, typically by a third. Our checks add no k-points between the lines that a note describes, so a value can occasionally be off by several times what they show, above all where many bands cross near an edge, as in a supercell."}, "notes": ["Each mass is that of one parabolic band with as many holes and the same conductivity or Seebeck coefficient.", "The values without an axis are for grains of all orientations side by side. In so low a symmetry the axes are the conductivity's principal ones, which are found anew at each doping and temperature.", "While one sign of carrier conducts, the coefficient depends on how the relaxation time changes with energy, and not on its length. The second set of values has scattering in proportion to the density of states, which in doped crystals missed measurements by more, nearly always falling short, and sometimes had the wrong sign.", "The highest power factor is sought among the dopings of 10¹⁷ to 10²¹ per cm³ that give the coefficient the carriers' own sign, and leave the Fermi level within 0.5 eV of the gap.", "Doping only moves the Fermi level in the static crystal's bands, which is crude at 10²¹ per cm³. Phonon drag and polarons are left out, and whether the crystal can be so doped or so heated isn't calculated.", "The remaining notes are on the crystal's structure and ground state.", "The gap in r²SCAN+rVV10 is typically 20 to 30% too narrow, by our tests."], "caution": "The crystal's structure or ground state is in some doubt; see the notes after the results.", "structure": {"cell": {"a": 6.346, "b": 7.174, "c": 9.685, "alpha": 68.86, "beta": 75.93, "gamma": 78.93}, "sites": [["Sb", "1a", 0, 0, 0], ["Sb", "1a", 0.3281, 1.0603, 0.282], ["Se", "1a", 0.1411, 0.1868, 0.5939], ["Se", "1a", 0.8353, 0.6874, 0.5492], ["S", "1a", -0.0565, -0.0406, 0.7675], ["S", "1a", 0.3806, 0.0939, -0.1107], ["S", "1a", 0.5125, 0.9137, 0.0753], ["S", "1a", 0.3535, 0.7039, 0.4556], ["S", "1a", 0.5756, 0.4494, 0.2105], ["S", "1a", 0.4749, 0.6906, 0.6359], ["S", "1a", 0.5967, 0.447, -0.0062], ["S", "1a", 0.6552, 1.1477, 0.3288], ["S", "1a", 0.9225, 0.3727, -0.0781], ["S", "1a", 0.9187, 0.4301, 0.4647]], "relaxed_in": "r²SCAN+rVV10", "starting_structure": "a calculated one from the Alexandria database"}, "values": {"net_doping_per_cm3": [1e+18, 1e+19, 1e+20, 1e+21], "seebeck_coefficient_microvolt_per_K": {"300 K": [680, 481, 284, 92], "600 K": [731, 533, 334, 134], "900 K": [763, 565, 366, 168]}, "seebeck_coefficient_with_scattering_by_density_of_states_microvolt_per_K": {"300 K": [630, 432, 240, 67], "600 K": [705, 506, 309, 114], "900 K": [746, 548, 349, 154]}, "seebeck_coefficient_by_axis_microvolt_per_K": {"best conducting": {"300 K": [678, 480, 284, 95], "600 K": [730, 531, 332, 131], "900 K": [755, 557, 358, 156]}, "second": {"300 K": [682, 484, 286, 87], "600 K": [730, 531, 333, 132], "900 K": [768, 570, 372, 176]}, "third": {"300 K": [680, 482, 284, 91], "600 K": [739, 541, 343, 147], "900 K": [784, 585, 387, 194]}}, "conductivity_over_relaxation_time_1e18_per_ohm_m_s": {"300 K": [0.0092, 0.092, 0.9, 7.2], "600 K": [0.0061, 0.061, 0.6, 5.0], "900 K": [0.0044, 0.044, 0.43, 3.7]}, "conductivity_over_relaxation_time_by_axis_1e18_per_ohm_m_s": {"best conducting": {"300 K": [0.017, 0.17, 1.6, 13], "600 K": [0.011, 0.11, 1.1, 8.9], "900 K": [0.0078, 0.077, 0.76, 6.5]}, "second": {"300 K": [0.0066, 0.066, 0.65, 5.3], "600 K": [0.0043, 0.043, 0.43, 3.5], "900 K": [0.0032, 0.031, 0.31, 2.7]}, "third": {"300 K": [0.0045, 0.045, 0.44, 3.5], "600 K": [0.003, 0.03, 0.3, 2.5], "900 K": [0.0023, 0.023, 0.23, 2.1]}}, "fermi_level_below_the_valence_band_top_eV": {"300 K": [-0.14, -0.08, -0.02, 0.06], "600 K": [-0.35, -0.23, -0.11, 0.03], "900 K": [-0.57, -0.39, -0.21, -0.01]}, "conductivity_mass_in_electron_masses": {"300 K": [3.1, 3.1, 3.1, 3.9], "600 K": [4.6, 4.6, 4.7, 5.7], "900 K": [6.4, 6.4, 6.5, 7.5]}, "seebeck_mass_in_electron_masses": {"300 K": [4.2, 4.2, 4.2, 3.3], "600 K": [3.2, 3.1, 3.1, 2.6], "900 K": [2.7, 2.7, 2.7, 2.4]}, "highest_power_factor_over_relaxation_time_1e10_W_per_m_K2_s": {"300 K": 9.5, "600 K": 10, "900 K": 11}, "doping_at_that_power_factor_per_cm3": {"300 K": 3e+20, "600 K": 5e+20, "900 K": 7e+20}, "seebeck_coefficient_at_that_power_factor_microvolt_per_K": {"300 K": 181, "600 K": 194, "900 K": 194}, "gap_of_these_bands_eV": 2.34}, "ground_state": {"method": "r²SCAN+rVV10", "program": "dft", "energy_above_hull_meV_per_atom": 106, "magnetic_order": "none"}, "notes_on_the_results": {"notes": ["The bands are r²SCAN's, corrected by a fit to HSE06's own levels at 37 k-points. Near the edges the fit misses a point that is left out of it by about 6 meV, on average.", "The bands have a gap of 2.34 eV, against a gap of 1.78 eV in r²SCAN with spin–orbit coupling.", "Within 0.3 eV of their top, the valence bands have maxima at a point near k = (0.42, −0.13, 0.25) (2 valleys, in one spin–orbit branch), at a point near k = (0.5, 0.28, 0.23) (2 valleys, in one spin–orbit branch, 0.02 eV lower), at the zone-boundary point k = (0.5, 0, 0.5) (one valley, 0.18 eV lower) and at the zone-boundary point k = (0, 0, 0.5) (one valley, in one spin–orbit branch, 0.22 eV lower). Here k is in the reciprocal axes of the conventional cell. Valleys with a barrier of under 15 meV between them count as one. Where the coupling parts the spins, a valley that is named for a point may lie beside it. Where two bands cross, the interpolation can make the crossing look like a valley.", "The sums count the calculated bands' states within 1.2 eV of the band edges, with BoltzTraP2's limit on the Fermi function's argument (fd._FD_XMAX) set to 60. For the second set, our script finds the mean squared velocity at each energy in bins of 0.005 meV, on up to eight randomly shifted k-meshes.", "BoltzTraP2 interpolated the bands from 1,476 k-points that symmetry leaves distinct, and misses further points near the edges by about 1 meV. The crystal's lattice planes lie up to 8.9 Å apart, so each k-point near a band edge was put on a line of 16 across the zone, at right angles to those planes. As a check, the sums were repeated with lines of half as many, and with a Fourier series that is smoother from one line to the next, each time with other random shifts. That changes the given tables of Seebeck coefficients and conductivities by 1% or less, with a coefficient's size taken as at least 86 μV/K and at most 500.", "The remaining notes are on the crystal's structure and ground state.", "The crystal's relaxation moved far from the starting structure."]}, "run_times": {"this_property": ["r²SCAN single point, 2 runs (14 atoms): 16 s (24 k-points) and 43 s (120 k-points) on 4 vCPUs (Intel Xeon 6975P-C).", "r²SCAN single point with band energies, 3 runs (14 atoms, 24 k-points): from 21 s (bands at 45 k-points) to 2.3 min (bands at 118 k-points) on 4 vCPUs (Intel Xeon), summing to 3.5 min.", "r²SCAN+SOC single point with band energies, 9 runs (14 atoms, 24 k-points): from 22 s (bands at 7 k-points) to 84 s (bands at 85 k-points) on 16 vCPUs, summing to 8.8 min.", "Gaussian-process model of a hybrid's correction to the bands, 3 runs: 4 to 6 s each on 4 vCPUs, summing to 16 s.", "HSE06+SOC single point with band energies, 2 runs (14 atoms, 12 k-points, light settings): 8.1 min (bands at 18 k-points) and 10 min (bands at 12 k-points) on 16 vCPUs (Intel Xeon).", "r²SCAN+SOC single point with band energies, 9 runs (14 atoms, 24 k-points): from 85 s to 4.9 min (both of those: bands at 112 k-points) on 16 vCPUs (Intel Xeon), summing to 28 min.", "BoltzTraP2, band interpolation and Boltzmann transport, 3 runs (14 atoms, 24 bands): from 19 s (1,148 irreducible k-points) to 25 s (1,476 irreducible k-points) on 4 vCPUs (AMD EPYC), summing to 67 s.", "BoltzTraP2, band interpolation and search for valleys (14 atoms, 24 bands, 475 irreducible k-points): 5 s on 4 vCPUs (AMD EPYC).", "Together these used 15 vCPU-hours."]}}